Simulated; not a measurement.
{"formula": "VPdPt", "space_group": "Imm2", "property": "altermagnetism and spin splitting", "method": {"name": "r²SCAN", "program": "dft", "known_error": "Its classing of a given order agreed with a second analysis for all 137 antiferromagnets in our tests, so it is as sure as the calculated order and structure."}, "notes": ["The values leave out spin–orbit coupling."], "caution": "The crystal's structure or ground state is in some doubt; see the notes after the results.", "values": {"is_altermagnet": false, "largest_spin_moment_within_a_sphere_μB": 1.31}, "structure": {"cell": {"a": 2.735, "b": 3.816, "c": 8.312}, "sites": [["V", "2a", 0, 0, 0], ["Pd", "2a", 0, 0, 0.334], ["Pt", "2a", 0, 0, 0.6594]], "relaxed_in": "r²SCAN", "starting_structure": "a calculated one from the Open Quantum Materials Database"}, "ground_state": {"method": "r²SCAN", "program": "dft", "energy_above_hull_meV_per_atom": 12, "magnetic_order": "antiferromagnetic"}, "notes_on_the_results": {"notes": ["In the calculated order, spins are opposed in all of the V–V pairs at 2.73 Å and in all at 3.82 Å. The real crystal's pattern can be another.", "It isn't an altermagnet, since a translation takes one spin's atoms to the other's, which makes the two spins' bands the same at every k-point. None of the orders that were searched is one.", "The remaining notes are on the crystal's structure and ground state.", "The crystal lies 12 meV per atom above another structure of this formula, one from our own calculations in space group Cmcm.", "Only some starts reach its moments, and DFT often gives such a metal moments that the real one lacks, so this one's may not be real.", "In its magnetic order, a distortion strains the crystal by up to 0.2%, which is averaged out in the structure that is given."]}}